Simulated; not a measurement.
{"formula": "C12H10Br2Se2", "space_group": "P2_1", "property": "relaxed structure and formation energy", "method": {"name": "r²SCAN+rVV10", "program": "dft", "known_error": "On molecular and organic crystals with hydrogen in our tests, none with a Hubbard U, it put 14 formation energies 0.1 eV per atom below their measured enthalpies, and made volumes 5% too small, on average. Its competing phases and elements may have used any of our builds. Put on one zero, their energies agreed within 0.13 meV per atom in nine of ten, but about one magnetic run in fifty ended in another state."}, "notes": ["The hull is built from a list of measured and predicted phases of these elements, in the same method. Most of those were relaxed by a learned potential and then loosely by DFT, which in a few left the potential's cell as it was.", "The formation energy leaves out zero-point energy, which matters with so much hydrogen.", "The cohesive energy is relative to free atoms, and not to free molecules.", "An organic compound can lie far above the hull and still keep, since its bonds change only over high barriers.", "The groups are judged by their atoms' distances, and leave out bonds to metals.", "A label such as C1 counts that element's sites, in the structure's order."], "caution": "Some of these results are doubtful; see the notes after them.", "structure": {"cell": {"a": 6.015, "b": 7.017, "c": 15.479, "beta": 91.19}, "sites": [["C", "2a", 0.0089, -0.0019, 0.4336], ["C", "2a", 0.0688, 0, 0.5208], ["C", "2a", 0.0892, 0.2782, 0.0074], ["C", "2a", 0.0926, 0.2674, 0.9177], ["C", "2a", 0.1611, 0.0611, 0.3735], ["C", "2a", 0.2593, 0.3717, 0.0525], ["C", "2a", 0.2785, 0.0642, 0.5467], ["C", "2a", 0.2645, 0.3555, 0.8737], ["C", "2a", 0.3693, 0.1316, 0.3988], ["C", "2a", 0.427, 0.1322, 0.4863], ["C", "2a", 0.4311, 0.4579, 0.0081], ["C", "2a", 0.4328, 0.4525, 0.9184], ["H", "2a", 0.0369, 0.6909, 0.1174], ["H", "2a", 0.0464, 0.712, 0.9584], ["H", "2a", 0.0478, 0.4506, 0.4316], ["H", "2a", 0.1542, 0.4477, 0.5865], ["H", "2a", 0.2581, 0.3794, 0.1224], ["H", "2a", 0.3266, 0.0613, 0.6145], ["H", "2a", 0.4113, 0.6853, 0.4927], ["H", "2a", 0.4356, 0.0221, 0.1163], ["H", "2a", 0.4843, 0.1832, 0.351], ["H", "2a", 0.4367, 0.0311, 0.9567], ["Se", "2a", 0.094, 0.0469, 0.252], ["Se", "2a", 0.2702, 0.3417, 0.7493], ["Br", "2a", 0.1151, 0.8429, 0.7588], ["Br", "2a", 0.3437, 0.6764, 0.2565]], "relaxed_in": "r²SCAN+rVV10", "before_relaxation": {"source": "a measured one from the Crystallography Open Database", "space_group": "P2_1", "cell": {"a": 6.011, "b": 7.184, "c": 15.616, "beta": 90}, "sites": [["C", "2a", 0.009, 0, 0.434], ["C", "2a", 0.063, 0.003, 0.516], ["C", "2a", 0.086, 0.267, 0.006], ["C", "2a", 0.099, 0.257, 0.9169], ["C", "2a", 0.161, 0.064, 0.3709], ["C", "2a", 0.248, 0.366, 0.048], ["C", "2a", 0.271, 0.059, 0.544], ["C", "2a", 0.28, 0.349, 0.8748], ["C", "2a", 0.363, 0.136, 0.397], ["C", "2a", 0.418, 0.144, 0.48], ["C", "2a", 0.424, 0.453, 0.006], ["C", "2a", 0.434, 0.443, 0.918], ["H", "2a", 0.0094, 0.6915, 0.1152], ["H", "2a", 0.031, 0.7067, 0.9632], ["H", "2a", 0.0449, 0.4656, 0.4427], ["H", "2a", 0.1326, 0.4551, 0.5828], ["H", "2a", 0.2396, 0.3755, 0.109], ["H", "2a", 0.3165, 0.044, 0.6018], ["H", "2a", 0.4482, 0.7033, 0.5032], ["H", "2a", 0.4491, 0.0039, 0.1123], ["H", "2a", 0.4643, 0.1815, 0.3553], ["H", "2a", 0.4648, 0.0185, 0.963], ["Se", "2a", 0.0837, 0.0609, 0.251], ["Se", "2a", 0.2985, 0.3303, 0.7498], ["Br", "2a", 0.1246, 0.8377, 0.7557], ["Br", "2a", 0.3522, 0.655, 0.2545]]}}, "values": {"formation_energy_eV_per_atom": 0.014, "energy_above_hull_meV_per_atom": 154, "cohesive_energy_eV_per_atom": 4.76, "band_gap_eV": 1.67, "gap_is_direct": false, "least_direct_gap_eV": 1.69, "density_g_per_cm3": 2.4, "volume_Å3_per_atom": 12.56, "magnetic_order": "none", "covalent_groups_of_non_metals_per_formula_unit": {"C12H10Br2Se2": 1}, "dimensions_of_bonding": 0, "is_polar": true, "nearest_neighbours_Å": {"C–H": 1.08, "C–C": 1.39, "C–Se": 1.92, "Se–Br": 2.43}, "neighbours": {"C1, C2, C3, C4, C6, C7, C9, C10, C11 and C12": "1 H at 1.08 to 1.09 Å and 2 C at 1.39 Å (C–C–C 119 to 121°)", "C5 and C8": "2 C at 1.39 Å (121 to 122° apart) and 1 Se at 1.92 to 1.93 Å", "H1, H2, H3, H4, H5, H6, H7, H8, H9 and H10": "1 C at 1.08 to 1.09 Å", "Se1": "1 C at 1.92 Å, 2 Br at 2.43 and 3.00 Å and 1 Se at 2.62 Å", "Se2": "1 C at 1.93 Å, 1 Br at 2.60 Å and 1 Se at 2.62 Å", "Br1": "1 Se at 2.43 Å", "Br2": "2 Se at 2.60 and 3.00 Å (93° apart)"}, "lowest_mixture_of_other_formulas": [{"formula": "CH4", "space_group": "I-43m", "share_of_atoms": 0.385, "formation_energy_eV_per_atom": -0.258, "structure_is_from": "the Materials Project"}, {"formula": "C", "share_of_atoms": 0.385}, {"formula": "HBr", "space_group": "Cmc2_1", "share_of_atoms": 0.154, "formation_energy_eV_per_atom": -0.264, "structure_is_from": "the Materials Project"}, {"formula": "Se", "share_of_atoms": 0.077}], "energy_above_that_mixture_meV_per_atom": 154}, "measured": ["Measured at 100 K: a = 6.011 Å, b = 7.184 Å, c = 15.616 Å and β = 90.00° (Barnes et al., Dalton transactions, 2012; COD 7020428). The relaxed volume is 3.1% smaller. In the measured cell, the relaxed fractional coordinates put every atom but H within 0.18 Å of its measured place, and every H within 0.32 Å. A measured place of H is often rough, above all where it was found with X-rays, which hardly see H and put it too near the atom that it is bonded to. One Se atom's nearest Br in the measured crystal lies at 2.45 Å, and in the relaxed one those two lie 2.60 Å apart. Either the calculation or the measurement may be at fault, since published coordinates are often much less sure than the cell."], "notes_on_the_results": {"notes": ["DFT reaches this structure both by itself and after a learned potential has taken the relaxation's first steps. No distortion of lower symmetry was looked for, except any that an order of spins or orbitals brings, so the crystal may be unstable against one.", "The strongest bonds, judged by their lengths, form separate C₁₂H₁₀Se₂Br₂ groups, and the shortest contact between those is H–H at 2.56 Å. Between atoms other than H it is Se–Br at 3.00 Å.", "The formation energy is relative to graphite, H₂ molecules, trigonal Se and solid Br₂.", "Another structure of this formula, in space group Cc, made of separate C₁₈H₁₅Se₃Br₃ and C₆H₅SeBr groups, lies 2 meV per atom below the crystal, which counts as a tie, and its volume is about 2% smaller.", "No moments survive from a start with parallel spins.", "The band gap is indirect, from a point near k = (0.37, 0.14, −0.2) to the zone-boundary point k = (0.5, 0, 0). At their nearest, the two edges' k-points lie 0.21 Å⁻¹ apart. The least direct gap lies at the zone-boundary point k = (0.5, 0, 0). Here k is in the reciprocal axes of the conventional cell.", "In our tests on crystals of molecules, so narrow a gap in r²SCAN+rVV10 was typically 25 to 40% narrower than HSE06's, which may itself be too narrow."]}, "run_times": {"relaxation_and_ground_state": ["The learned potential PET-MAD, first guess at the structure, which DFT may not use (52 atoms): 33 s on 4 vCPUs (Intel Xeon).", "r²SCAN+rVV10 single point, 2 runs (52 atoms, spin-polarised): 14 s (12 k-points) and 16 s (18 k-points) on 16 vCPUs (AMD EPYC).", "r²SCAN+rVV10 relaxation, 5 runs (52 atoms): from 16 s (18 k-points, 2 steps) to 43 s (12 k-points, 14 steps) on 16 vCPUs (AMD EPYC), summing to 2.2 min.", "r²SCAN+rVV10 single point with band energies, 3 runs (52 atoms, 18 k-points): from 19 s (bands at 15 k-points) to 35 s (bands at 47 k-points) on 16 vCPUs (AMD EPYC), summing to 80 s.", "Together these used 68 vCPU-minutes."]}}